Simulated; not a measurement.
{"formula": "NH4Sb4F13", "space_group": "I-4", "property": "spin–orbit splittings at the band edges", "method": {"name": "r²SCAN with spin–orbit coupling", "program": "dft", "known_error": "In our tests on 11 semiconductors with no atom heavier than tellurium, r²SCAN's split-off energies were typically 5% under the measured ones (in Carrier and Wei, arXiv:cond-mat/0403409), while its gaps are usually too narrow, and its spin splittings have had only one test against measurement (Sakano et al., arXiv:1205.3005)."}, "notes": ["The bands, and so the gap, were made self-consistent with spin–orbit coupling, with no atom moved.", "Coordinates of k are in the reciprocal axes of the conventional cell.", "The remaining notes are on the crystal's structure and ground state.", "In a crystal of molecules, the gap in r²SCAN was typically 35 to 45% narrower than by G₀W₀ in our tests."], "structure": {"cell": {"a": 9.541, "c": 6.489}, "sites": [["N", "2a", 0, 0, 0], ["H", "8g", 0.0362, 0.0787, 0.0926], ["Sb", "8g", 0.0234, 0.7012, 0.497], ["F", "2c", 0, 0.5, 0.25], ["F", "8g", 0.0833, 0.6327, 0.9044], ["F", "8g", 0.0728, 0.1502, 0.6554], ["F", "8g", 0.0961, 0.2316, 0.2725]], "relaxed_in": "r²SCAN", "starting_structure": "a calculated one from the Open Quantum Materials Database"}, "values": {"r²SCAN_gap_without_the_coupling_eV": 5.23, "r²SCAN_gap_with_the_coupling_eV": 5.18, "valence_top_at": "Γ", "conduction_bottom_at": "near k = (0.02, 0.02, 0.58)", "valence_spin_splitting_meV": 0, "valence_spin_splitting_coefficient_α_eV_Å": "under 0.05", "conduction_spin_splitting_meV": 2}, "ground_state": {"method": "r²SCAN", "program": "dft", "energy_above_hull_meV_per_atom": 0, "magnetic_order": "none"}, "notes_on_the_results": {"notes": ["Without the coupling, neither edge is a threefold level that lies clear of the other bands, so no split-off energy is given.", "Spins at the valence edge: the band's two branches lie within 1 meV of each other. Near Γ they have no splitting that is linear in k, or one with a coefficient under 0.05 eV Å. The fit gives about 0.009, which is too small to be resolved here.", "Spins at the conduction edge: the band's two branches lie 1.9 meV apart. The edge is a valley away from the k-points at which time reversal makes them meet, so it has no linear coefficient. Of such points the band comes nearest to the edge at the zone-boundary point k = (1, 0, 0), 88 meV higher, near which its branches part by 2αk, with α of 0.07 eV Å across [0 0 1] and next to nothing along it."]}, "run_times": {"this_property": ["r²SCAN+SOC single point with band energies (22 atoms, 32 k-points, with a search for the band edges over many further k-points): 54 s on 16 vCPUs (AMD EPYC)."]}}